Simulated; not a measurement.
{"formula": "Ba3Sc2TaO9", "space_group": "P-3m1", "property": "magnetic moments under pressure", "method": {"name": "r²SCAN, from cells of slightly less and more volume with the shape and atoms relaxed, at 0 K", "program": "dft", "known_error": "In our tests of r²SCAN on three strongly magnetic metals, the net moment's fall with pressure was within 12% of the measured one in two of them, but three times too small in YFe₂, and in 29 crystals whose d ln m/d ln V was 1 or more, another meta-GGA found no magnetic order in half, and typically differed by a factor of two in the rest."}, "notes": ["The values leave out spin–orbit coupling.", "The remaining notes are on the crystal's structure and ground state.", "r²SCAN can give a metal moments that are too large, or that the real one lacks, and can choose the wrong order."], "caution": "The crystal's structure or ground state is in some doubt; see the notes after the results.", "structure": {"cell": {"a": 5.843, "c": 7.201}, "sites": [["Ba", "1a", 0, 0, 0], ["Ba", "2d", "1/3", "2/3", 0.3292], ["Sc", "2d", "1/3", "2/3", 0.8308], ["Ta", "1b", 0, 0, 0.5], ["O", "3e", 0.5, 0, 0], ["O", "6i", 0.1612, 0.8388, 0.6593]], "relaxed_in": "r²SCAN", "starting_structure": "a calculated one from the Alexandria database"}, "values": {"log_moment_slope_with_log_volume": 0.45, "hydrostatic_bulk_modulus_GPa": 148}, "ground_state": {"method": "r²SCAN", "program": "dft", "energy_above_hull_meV_per_atom": 31, "magnetic_order": "ferromagnetic", "kind_of_order_is_decided_in_this_method": false}, "notes_on_the_results": {"notes": ["With 2% less and more volume (steps of 0.02 in ln V), and the shape and atoms relaxed, in the same magnetic order, the pressure changes by +3.10 and −2.82 GPa, which is a bulk modulus of 148 GPa. Each 1% of volume changes a by 0.34% and c by 0.31%.", "The integral of the spin density's size, which is 0.08 μB per atom, changes by −0.87% when squeezed and by +0.95% when stretched, so d ln m/d ln V is 0.45. The net moment doesn't change.", "The remaining notes are on the crystal's structure and ground state.", "The magnetic order is undecided, since the lowest states are too close to rank with confidence.", "The ground state's Fermi level lies about 0.2 eV below a gap of about 3.7 eV, with 1 hole between them for every 15 atoms. The crystal's carriers and moments are those of holes in its anions' p bands. A functional without exact exchange spreads such holes too far, and so can a hybrid on the same symmetric structure. A real crystal would probably trap them, on single anions or in bonds between two, and not be a magnetic metal."]}, "run_times": {"this_property": ["r²SCAN relaxation in a fixed cell, 5 runs (15 atoms, 525 k-points, spin-polarised): from 19 s (3 steps) to 30 s (5 steps) on 16 vCPUs (AMD EPYC), summing to 2.1 min."]}}